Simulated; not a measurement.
{"formula": "Ba2Fe6O11", "space_group": "Pnnm", "property": "Bader charges", "method": {"name": "r²SCAN+U (U = 2.5 eV on Fe), with Bader's analysis of the density", "program": "our DFT code", "known_error": "In our tests on over 100 crystals, our DFT code's and VASP's mean charges of an element differed by 0.01 e in the median, and by about 0.3 e at most, in perchlorates, where our DFT code's match a calculation with all the electrons."}, "notes": ["Sites are numbered by element in the order of the structure's list, and are given only where an element's atoms differ by 0.05 e or more.", "A Bader charge is not an oxidation state: in a salt it's usually smaller, and in an alloy it also counts how the atoms share the space.", "Our own script averages the atoms' charges, and gives any maximum of the density on a bond between two like atoms of a non-metal or metalloid to those atoms.", "The remaining notes are on the crystal's structure and ground state.", "In our tests on oxides, the gap in r²SCAN with a U missed measured ones by 0.5 eV on average, and was about as often too wide as too narrow.", "r²SCAN+U can choose the wrong magnetic order, or give one to a crystal that really has none."], "caution": "The crystal's structure or ground state is in some doubt; see the notes after the results.", "values": {"mean_charges_e": {"Ba": 1.64, "Fe": 1.83, "O": -1.29}, "charges_of_unlike_sites_e": {"Fe1": 1.94, "Fe2": 1.93, "Fe3": 1.91, "Fe4": 1.78, "Fe5": 1.77}, "mean_basin_volumes_Å3": {"Ba": 25.0, "Fe": 8.9, "O": 14.9}}, "structure": {"cell": {"a": 5.193, "b": 23.08, "c": 8.928}, "sites": [["Ba", "4g", 0.0318, 0.1541, 0], ["Ba", "4g", 0.3891, 0.6402, 0], ["Fe", "2a", 0, 0, 0], ["Fe", "2c", 0, 0.5, 0], ["Fe", "4e", 0, 0, 0.3317], ["Fe", "8h", 0.0082, 0.4265, 0.3222], ["Fe", "8h", 0.1145, 0.2858, 0.2062], ["O", "4g", 0.0621, 0.2962, 0], ["O", "4g", 0.3232, 0.0546, 0], ["O", "4g", 0.33, 0.455, 0], ["O", "8h", 0.0115, 0.6537, 0.3202], ["O", "8h", 0.0291, 0.7856, 0.2621], ["O", "8h", 0.1457, 0.9496, 0.1632], ["O", "8h", 0.1797, 0.5487, 0.1579]], "relaxed_in": "r²SCAN+U (U = 2.5 eV on Fe)", "starting_structure": "a calculated one from the Materials Project"}, "ground_state": {"method": "r²SCAN+U", "program": "our DFT code", "energy_above_hull_meV_per_atom": 10, "magnetic_order": "antiferromagnetic"}, "notes_on_the_results": {"notes": ["The remaining notes are on the crystal's structure and ground state.", "A non-collinear magnetic order, of which none was calculated, is likely to be lower.", "In its magnetic order, a distortion shifts atoms by up to 0.03 Å, which is averaged out in the structure that is given."]}, "run_times": {"this_property": ["Our DFT code, r²SCAN+U single point with Bader charges (76 atoms, 48 k-points, spin-polarised): 18 min on 16 vCPUs (AMD EPYC)."]}}